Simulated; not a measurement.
{"material": "P6/mmm AlB₂(0001) on P6₃/mmc V₂AlC(0001)", "family": "joints between two conductors", "design": {"substrate": "V2AlC", "film": "AlB2", "fit": 1}, "method": "One abrupt interface between two stoichiometric slabs in vacuum, at 0 K, with the film strained to the substrate. Indices are on the axes of each space group's standard setting. Each crystal was relaxed beforehand in r²SCAN+rVV10 in VASP. The learned potential PET-MAD ranked its faces and endings, and with D3 chose the arrangement, and but for magnetic metals and some other magnets set the film's thinning and inner displacements and each slab's far face, which DFT holds as they are. r²SCAN+rVV10 in our DFT code (PAW, 480 eV, dipole correction) relaxed up to 6 Å on each side of the interface, and the same atoms of each slab alone, for up to three pairs of endings. The values are those of the pair with the highest work of separation less the cost of its two cuts, which is the potential's less what the bare slabs gain in DFT.", "check_against_measurements": {"summary": "The works were compared with published values for 30 pairs. The 6 pairs of solid elements, whose values rest on estimated surface energies, were 0.27 J/m² off (root mean square), but the 24 of a metal on a carbide, nitride or boride, mostly measured as liquid drops and then raised by 28% (the median by which the solid metals' calculated surface energies exceed their liquids' measured surface tensions), were 1.3 J/m² too high on average, and their differences hardly beat predicting none (1.15 against 1.26 J/m²). The work functions of 41 faces, nearly all of elements, were 0.31 eV off, and 0.11 eV too low on average. Works between other compounds, and the distance, are unchecked. About a fifth of the library was added after this comparison: most of its magnets, ordered alloys and semimetals, every crystal of over 24 atoms, and those with Pr, Nd or a noble gas.", "properties": {"work of separation": {"bar": "missed, with an error in a change of 1.18 J/m², against a bar of 0.45 and 1.44 for predicting no change", "least_change_taken_as_resolved": "1.45 J/m²"}, "contact potential": {"bar": "missed, with an error in a change of 0.41 eV, against a bar of 0.30 and 0.82 for predicting no change", "least_change_taken_as_resolved": "0.45 eV"}}}, "warnings": ["Nothing tests how far the two crystals would react in time, or whether this interface could be grown. Other faces, endings or oxygen contents can give very different values."], "substrate": {"formula": "V2AlC", "space_group": "P6_3/mmc", "lattice_lengths_A": [2.88, 2.88, 13.097], "face": "(0001)", "cells_in_the_ending": 1, "outer_planes_before_relaxing": "V, C at 1.1 Å, V at 2.3 Å", "on_the_relaxed_bare_face": "each element's outermost atom lies at a depth of 0.0 Å for V, 1.0 Å for C and 4.4 Å for Al", "bare_work_function_eV": 4.9}, "film": {"formula": "AlB2", "space_group": "P6/mmm", "lattice_lengths_A": [2.988, 2.988, 3.265], "face": "(0001)", "cells_in_the_ending": 1, "outer_planes_before_relaxing": "B₂, Al at 1.6 Å", "on_the_relaxed_bare_face": "each element's outermost atom lies at a depth of 0.0 Å for B and 1.5 Å for Al", "note": "The lattice lengths are the unstrained crystal's, and the bare levels the strained film's.", "bare_work_function_eV": 6.03}, "fit": "12 cells of AlB₂(0001) on 13 of V₂AlC(0001), with [01-10] along [7-5-20], in 93.4 Å² and 248 atoms; the film is strained by +0.3% and +0.3% in the plane and +0.3% along its normal", "values": {"work_of_separation_J_per_m2": 5.53, "shortest_distance_across_A": 2.13, "contact_potential_eV": 1.13}, "standard_errors": {}, "definitions": {"work_of_separation_J_per_m2": "The energy to part the interface into two relaxed slabs, with the film still strained.", "shortest_distance_across_A": "The shortest distance between an atom of the substrate and one of the film.", "contact_potential_eV": "The film's work function less the substrate's, on the bare faces that join."}, "search": ["the learned potential PET-MAD, with D3's dispersion, relaxed 32 placings of 4 pairs of endings, and has a work of separation of 6.00 J/m² for this one", "V₂AlC ends, before relaxing and in one cell of its face, in V, C at 1.1 Å, V at 2.3 Å", "AlB₂ ends, before relaxing and in one cell of its face, in B₂, Al at 1.6 Å"], "other_endings": ["in the same DFT with AlB₂ ending in Al, B₂ at 1.6 Å, which ranks 0.81 J/m² behind: contact potential −0.35 eV and work of separation 4.72 J/m², with a bare work function of 4.55 eV for AlB₂ and Al–V nearest across (its joined cell's furthest atom, of Al, moved 1.32 Å; less sure, for a rearranged joined cell)"], "bonding": "shortest distance across 2.13 Å (B–V, the film's atom first); contacts within 1.17 times their covalent radii and 0.7 Å of both atoms' shortest: B–V 53.6 per nm² at 2.13–2.77 Å", "structure": {"cell_A": [[-2.88, 9.976, 0.0], [-7.199, -7.482, 0.0], [0.0, 0.0, 38.4]], "symbols": "Al V C V Al V C V Al V C V Al V C V Al V C V Al V C V Al V C V Al V C V Al V C V Al V C V Al V C V Al V C V Al V C V Al V C V Al V C V Al V C V Al V C V Al V C V Al V C V Al V C V Al V C V Al V C V Al V C V Al V C V Al V C V Al V C V Al B B Al B B Al B B Al B B Al B B Al B B Al B B Al B B Al B B Al B B Al B B Al B B Al B B Al B B Al B B Al B B Al B B Al B B Al B B Al B B Al B B Al B B Al B B Al B B Al B B Al B B Al B B Al B B Al B B Al B B Al B B Al B B Al B B Al B B Al B B Al B B Al B B Al B B Al B B Al B B Al B B Al B B Al B B Al B B Al B B Al B B Al B B Al B B", "substrate_atoms": 104, "positions_from_the_learned_potential_A": [[-5.76, -3.32, 7.03], [-4.32, -4.15, 9.24], [-5.76, -4.98, 10.36], [-5.76, -3.32, 11.49], [-4.32, -4.16, 13.64], [-5.76, -3.32, 15.79], [-5.79, -4.98, 16.9], [-4.37, -4.2, 18.03], [-7.2, -0.83, 7.03], [-5.76, -1.66, 9.24], [-7.2, -2.49, 10.36], [-7.2, -0.83, 11.49], [-5.76, -1.66, 13.64], [-7.2, -0.83, 15.78], [-7.18, -2.48, 16.89], [-5.72, -1.6, 18.05], [-8.64, 1.67, 7.03], [-7.2, 0.83, 9.24], [-8.64, 0.0, 10.36], [-8.64, 1.67, 11.49], [-7.2, 0.83, 13.64], [-8.63, 1.67, 15.78], [-8.63, -0.02, 16.9], [-7.27, 0.83, 18.05], [-4.32, -0.83, 7.03], [-2.88, -1.66, 9.24], [-4.32, -2.49, 10.36], [-4.32, -0.83, 11.49], [-2.88, -1.66, 13.64], [-4.31, -0.85, 15.78], [-4.32, -2.5, 16.93], [-2.86, -1.68, 18.01], [-5.76, 1.67, 7.03], [-4.32, 0.83, 9.24], [-5.76, 0.0, 10.36], [-5.76, 1.67, 11.49], [-4.32, 0.83, 13.64], [-5.77, 1.66, 15.79], [-5.78, 0.0, 16.89], [-4.32, 0.78, 18.02], [-7.2, 4.16, 7.03], [-5.76, 3.33, 9.24], [-7.2, 2.5, 10.36], [-7.2, 4.16, 11.49], [-5.76, 3.33, 13.64], [-7.19, 4.16, 15.8], [-7.19, 2.49, 16.93], [-5.69, 3.3, 18.04], [-2.88, 1.67, 7.03], [-1.44, 0.83, 9.24], [-2.88, 0.0, 10.36], [-2.88, 1.67, 11.49], [-1.44, 0.83, 13.64], [-2.87, 1.64, 15.79], [-2.87, -0.01, 16.9], [-1.44, 0.83, 18.17], [-4.32, 4.16, 7.03], [-2.88, 3.33, 9.24], [-4.32, 2.5, 10.36], [-4.32, 4.16, 11.49], [-2.88, 3.33, 13.64], [-4.32, 4.16, 15.79], [-4.31, 2.45, 16.9], [-2.9, 3.31, 18.01], [-5.76, 6.65, 7.03], [-4.32, 5.82, 9.24], [-5.76, 4.99, 10.36], [-5.76, 6.65, 11.49], [-4.32, 5.82, 13.64], [-5.75, 6.64, 15.79], [-5.76, 4.99, 16.96], [-4.33, 5.88, 18.04], [-7.2, -5.81, 7.03], [-8.64, 3.33, 9.24], [-7.2, -7.48, 10.36], [-7.2, -5.82, 11.49], [-8.64, 3.33, 13.64], [-7.22, -5.83, 15.79], [-7.2, -7.47, 16.91], [-8.64, 3.35, 18.02], [-1.44, 4.16, 7.03], [-7.2, -4.15, 9.24], [-1.44, 2.5, 10.36], [-1.44, 4.16, 11.49], [-7.2, -4.16, 13.64], [-1.45, 4.15, 15.78], [-1.45, 2.48, 16.9], [-7.24, -4.13, 18.02], [-2.88, 6.65, 7.03], [-8.64, -1.66, 9.24], [-2.88, 4.99, 10.36], [-2.88, 6.65, 11.49], [-8.64, -1.66, 13.64], [-2.87, 6.64, 15.79], [-2.88, 4.99, 16.93], [-8.6, -1.73, 18.06], [-1.44, -0.83, 7.03], [-2.88, 8.31, 9.24], [-4.32, 7.49, 10.36], [-1.44, -0.83, 11.49], [-2.88, 8.31, 13.64], [-1.43, -0.81, 15.79], [-4.29, 7.5, 16.9], [-2.83, 8.33, 18.02], [-5.05, -2.93, 31.37], [-3.37, -3.35, 29.59], [-4.57, -4.59, 29.59], [-5.06, -2.93, 28.0], [-3.38, -3.35, 26.37], [-4.58, -4.6, 26.37], [-5.06, -2.93, 24.74], [-3.38, -3.35, 23.15], [-4.57, -4.61, 23.14], [-5.04, -2.93, 21.5], [-3.29, -3.33, 19.85], [-4.52, -4.52, 20.12], [-1.45, 0.81, 31.37], [-6.97, -7.09, 29.59], [-0.97, -0.85, 29.59], [-1.46, 0.81, 28.0], [-6.98, -7.09, 26.37], [-0.98, -0.86, 26.37], [-1.46, 0.81, 24.74], [-6.97, -7.09, 23.1], [-0.97, -0.85, 23.1], [-1.45, 0.82, 21.4], [-6.98, -7.19, 19.86], [-1.07, -0.89, 19.84], [-5.77, -5.84, 31.37], [-6.97, 3.72, 29.59], [-8.17, 2.47, 29.59], [-5.78, -5.84, 28.0], [-6.98, 3.72, 26.37], [-8.18, 2.47, 26.37], [-5.78, -5.84, 24.74], [-6.97, 3.71, 23.15], [-8.17, 2.46, 23.13], [-5.77, -5.84, 21.45], [-7.01, 3.79, 19.85], [-8.14, 2.41, 19.91], [-5.77, 4.97, 31.37], [-4.09, 4.55, 29.59], [-5.29, 3.3, 29.59], [-5.78, 4.97, 28.0], [-4.1, 4.55, 26.37], [-5.3, 3.3, 26.37], [-5.78, 4.96, 24.74], [-4.09, 4.55, 23.15], [-5.28, 3.3, 23.14], [-5.77, 4.97, 21.51], [-4.11, 4.49, 19.85], [-5.36, 3.32, 20.13], [-2.17, -2.1, 31.37], [-3.37, 7.46, 29.59], [-4.57, 6.21, 29.59], [-2.18, -2.1, 28.0], [-3.38, 7.46, 26.37], [-4.58, 6.21, 26.37], [-2.18, -2.1, 24.74], [-3.38, 7.46, 23.12], [-4.58, 6.22, 23.14], [-2.17, -2.08, 21.44], [-3.4, 7.4, 19.91], [-4.53, 6.15, 20.13], [-9.37, 1.23, 31.37], [-7.69, 0.81, 29.59], [-8.89, -0.44, 29.59], [-9.38, 1.23, 28.0], [-7.7, 0.81, 26.37], [-8.9, -0.44, 26.37], [-9.38, 1.22, 24.74], [-7.7, 0.8, 23.15], [-8.9, -0.44, 23.15], [-9.38, 1.23, 21.45], [-7.61, 0.81, 20.14], [-8.85, -0.37, 19.88], [-6.49, 2.06, 31.37], [-4.81, 1.64, 29.59], [-6.01, 0.39, 29.59], [-6.5, 2.06, 28.0], [-4.82, 1.64, 26.37], [-6.02, 0.39, 26.37], [-6.5, 2.05, 24.74], [-4.81, 1.64, 23.12], [-6.01, 0.4, 23.16], [-6.49, 2.07, 21.51], [-4.85, 1.71, 19.91], [-5.97, 0.34, 19.88], [-2.89, 5.8, 31.37], [-8.41, -2.1, 29.59], [-2.41, 4.14, 29.59], [-2.9, 5.8, 28.0], [-8.42, -2.1, 26.37], [-2.42, 4.13, 26.37], [-2.9, 5.8, 24.74], [-8.4, -2.11, 23.15], [-2.4, 4.13, 23.12], [-2.89, 5.8, 21.51], [-8.43, -2.02, 20.14], [-2.35, 4.2, 19.91], [-7.21, -0.85, 31.37], [-5.53, -1.27, 29.59], [-6.73, -2.52, 29.59], [-7.22, -0.85, 28.0], [-5.54, -1.27, 26.37], [-6.74, -2.52, 26.37], [-7.22, -0.86, 24.74], [-5.53, -1.26, 23.15], [-6.72, -2.52, 23.15], [-7.21, -0.84, 21.53], [-5.57, -1.31, 20.14], [-6.79, -2.5, 19.87], [-4.33, -0.02, 31.37], [-2.65, -0.44, 29.59], [-3.85, -1.68, 29.59], [-4.34, -0.02, 28.0], [-2.66, -0.44, 26.37], [-3.86, -1.69, 26.37], [-4.34, -0.02, 24.74], [-2.65, -0.44, 23.1], [-3.85, -1.68, 23.12], [-4.32, 0.0, 21.46], [-2.73, -0.35, 19.86], [-3.92, -1.66, 19.91], [-3.61, 2.89, 31.37], [-1.94, 2.47, 29.59], [-3.13, 1.23, 29.59], [-3.62, 2.89, 28.0], [-1.94, 2.47, 26.37], [-3.14, 1.22, 26.37], [-3.62, 2.89, 24.74], [-1.93, 2.47, 23.1], [-3.13, 1.22, 23.1], [-3.6, 2.89, 21.45], [-1.81, 2.53, 19.86], [-3.11, 1.36, 19.84], [-7.93, -3.76, 31.37], [-6.25, -4.18, 29.59], [-7.45, -5.42, 29.59], [-7.94, -3.76, 28.0], [-6.26, -4.18, 26.37], [-7.46, -5.43, 26.37], [-7.94, -3.76, 24.74], [-6.25, -4.19, 23.12], [-7.45, -5.43, 23.1], [-7.92, -3.77, 21.46], [-6.17, -4.16, 19.9], [-7.34, -5.49, 19.84]], "relaxed_positions_A": [[-5.76, -3.32, 7.03], [-4.32, -4.15, 9.24], [-5.76, -4.98, 10.36], [-5.76, -3.32, 11.49], [-4.32, -4.16, 13.64], [-5.76, -3.32, 15.8], [-5.79, -4.97, 16.92], [-4.35, -4.17, 18.03], [-7.2, -0.83, 7.03], [-5.76, -1.66, 9.24], [-7.2, -2.49, 10.36], [-7.2, -0.83, 11.49], [-5.76, -1.66, 13.64], [-7.2, -0.83, 15.78], [-7.19, -2.48, 16.89], [-5.73, -1.62, 18.03], [-8.64, 1.67, 7.03], [-7.2, 0.83, 9.24], [-8.64, 0.0, 10.36], [-8.64, 1.67, 11.49], [-7.2, 0.83, 13.64], [-8.64, 1.68, 15.79], [-8.63, -0.02, 16.89], [-7.26, 0.83, 18.03], [-4.32, -0.83, 7.03], [-2.88, -1.66, 9.24], [-4.32, -2.49, 10.36], [-4.32, -0.83, 11.49], [-2.88, -1.66, 13.64], [-4.31, -0.84, 15.79], [-4.32, -2.49, 16.92], [-2.86, -1.67, 18.02], [-5.76, 1.67, 7.03], [-4.32, 0.83, 9.24], [-5.76, 0.0, 10.36], [-5.76, 1.67, 11.49], [-4.32, 0.83, 13.64], [-5.77, 1.66, 15.8], [-5.78, -0.01, 16.89], [-4.32, 0.79, 18.01], [-7.2, 4.16, 7.03], [-5.76, 3.33, 9.24], [-7.2, 2.5, 10.36], [-7.2, 4.16, 11.49], [-5.76, 3.33, 13.64], [-7.2, 4.17, 15.81], [-7.2, 2.49, 16.92], [-5.73, 3.3, 18.04], [-2.88, 1.67, 7.03], [-1.44, 0.83, 9.24], [-2.88, 0.0, 10.36], [-2.88, 1.67, 11.49], [-1.44, 0.83, 13.64], [-2.87, 1.64, 15.8], [-2.86, -0.01, 16.91], [-1.45, 0.82, 18.2], [-4.32, 4.16, 7.03], [-2.88, 3.33, 9.24], [-4.32, 2.5, 10.36], [-4.32, 4.16, 11.49], [-2.88, 3.33, 13.64], [-4.33, 4.15, 15.8], [-4.32, 2.45, 16.92], [-2.89, 3.3, 18.01], [-5.76, 6.65, 7.03], [-4.32, 5.82, 9.24], [-5.76, 4.99, 10.36], [-5.76, 6.65, 11.49], [-4.32, 5.82, 13.64], [-5.74, 6.64, 15.81], [-5.76, 4.98, 16.96], [-4.31, 5.85, 18.03], [-7.2, -5.81, 7.03], [-8.64, 3.33, 9.24], [-7.2, -7.48, 10.36], [-7.2, -5.82, 11.49], [-8.64, 3.33, 13.64], [-7.22, -5.81, 15.8], [-7.2, -7.46, 16.91], [-8.65, 3.34, 18.02], [-1.44, 4.16, 7.03], [-7.2, -4.15, 9.24], [-1.44, 2.5, 10.36], [-1.44, 4.16, 11.49], [-7.2, -4.16, 13.64], [-1.45, 4.16, 15.78], [-1.46, 2.48, 16.91], [-7.24, -4.15, 18.01], [-2.88, 6.65, 7.03], [-8.64, -1.66, 9.24], [-2.88, 4.99, 10.36], [-2.88, 6.65, 11.49], [-8.64, -1.66, 13.64], [-2.87, 6.64, 15.8], [-2.87, 4.98, 16.92], [-8.61, -1.72, 18.03], [-1.44, -0.83, 7.03], [-2.88, 8.31, 9.24], [-4.32, 7.49, 10.36], [-1.44, -0.83, 11.49], [-2.88, 8.31, 13.64], [-1.42, -0.82, 15.8], [-4.29, 7.5, 16.92], [-2.85, 8.33, 18.01], [-5.04, -2.92, 31.43], [-3.36, -3.34, 29.65], [-4.56, -4.58, 29.65], [-5.05, -2.92, 28.06], [-3.37, -3.34, 26.43], [-4.57, -4.59, 26.43], [-5.05, -2.92, 24.8], [-3.36, -3.34, 23.2], [-4.57, -4.59, 23.2], [-5.04, -2.92, 21.52], [-3.32, -3.32, 19.92], [-4.52, -4.53, 20.13], [-1.44, 0.82, 31.43], [-6.96, -7.08, 29.65], [-0.96, -0.84, 29.65], [-1.45, 0.82, 28.06], [-6.97, -7.08, 26.43], [-0.97, -0.85, 26.43], [-1.45, 0.82, 24.8], [-6.97, -7.08, 23.16], [-0.97, -0.84, 23.15], [-1.45, 0.82, 21.41], [-6.98, -7.18, 19.89], [-1.07, -0.89, 19.86], [-5.76, -5.83, 31.43], [-6.96, 3.73, 29.65], [-8.16, 2.48, 29.65], [-5.77, -5.83, 28.06], [-6.97, 3.73, 26.43], [-8.17, 2.48, 26.43], [-5.77, -5.83, 24.8], [-6.96, 3.73, 23.21], [-8.17, 2.48, 23.18], [-5.78, -5.84, 21.47], [-7.0, 3.77, 19.93], [-8.14, 2.42, 19.95], [-5.76, 4.98, 31.43], [-4.08, 4.56, 29.65], [-5.28, 3.31, 29.65], [-5.77, 4.98, 28.06], [-4.09, 4.56, 26.43], [-5.29, 3.31, 26.43], [-5.77, 4.97, 24.8], [-4.08, 4.56, 23.2], [-5.28, 3.31, 23.2], [-5.77, 4.98, 21.54], [-4.1, 4.51, 19.91], [-5.34, 3.33, 20.14], [-2.16, -2.09, 31.43], [-3.36, 7.47, 29.65], [-4.56, 6.22, 29.65], [-2.17, -2.09, 28.06], [-3.37, 7.47, 26.43], [-4.57, 6.22, 26.43], [-2.17, -2.09, 24.8], [-3.37, 7.47, 23.18], [-4.57, 6.23, 23.2], [-2.18, -2.07, 21.46], [-3.4, 7.41, 19.94], [-4.55, 6.17, 20.13], [-9.36, 1.24, 31.43], [-7.68, 0.82, 29.65], [-8.88, -0.43, 29.65], [-9.37, 1.24, 28.06], [-7.69, 0.82, 26.43], [-8.89, -0.43, 26.43], [-9.37, 1.23, 24.8], [-7.69, 0.82, 23.2], [-8.89, -0.43, 23.21], [-9.39, 1.24, 21.47], [-7.63, 0.81, 20.15], [-8.87, -0.38, 19.95], [-6.48, 2.07, 31.43], [-4.8, 1.65, 29.65], [-6.0, 0.4, 29.65], [-6.49, 2.07, 28.06], [-4.81, 1.65, 26.43], [-6.01, 0.4, 26.43], [-6.49, 2.06, 24.8], [-4.8, 1.65, 23.18], [-6.01, 0.4, 23.21], [-6.49, 2.07, 21.53], [-4.84, 1.71, 19.94], [-5.98, 0.37, 19.95], [-2.88, 5.81, 31.43], [-8.4, -2.09, 29.65], [-2.4, 4.14, 29.65], [-2.89, 5.81, 28.06], [-8.41, -2.09, 26.43], [-2.41, 4.14, 26.43], [-2.89, 5.81, 24.8], [-8.4, -2.1, 23.2], [-2.4, 4.14, 23.18], [-2.89, 5.81, 21.52], [-8.42, -2.03, 20.14], [-2.36, 4.21, 19.94], [-7.2, -0.84, 31.43], [-5.52, -1.26, 29.65], [-6.72, -2.51, 29.65], [-7.21, -0.84, 28.06], [-5.53, -1.26, 26.43], [-6.73, -2.51, 26.43], [-7.21, -0.85, 24.8], [-5.52, -1.26, 23.2], [-6.73, -2.51, 23.21], [-7.2, -0.84, 21.55], [-5.57, -1.29, 20.14], [-6.78, -2.51, 19.94], [-4.32, -0.01, 31.43], [-2.64, -0.43, 29.65], [-3.84, -1.67, 29.65], [-4.33, -0.01, 28.06], [-2.65, -0.43, 26.43], [-3.85, -1.68, 26.43], [-4.33, -0.01, 24.8], [-2.64, -0.42, 23.16], [-3.85, -1.67, 23.18], [-4.32, -0.0, 21.47], [-2.73, -0.36, 19.89], [-3.92, -1.66, 19.94], [-3.6, 2.9, 31.43], [-1.92, 2.48, 29.65], [-3.12, 1.24, 29.65], [-3.61, 2.9, 28.06], [-1.93, 2.48, 26.43], [-3.13, 1.23, 26.43], [-3.61, 2.9, 24.8], [-1.92, 2.48, 23.15], [-3.12, 1.23, 23.15], [-3.58, 2.9, 21.46], [-1.82, 2.53, 19.89], [-3.11, 1.35, 19.86], [-7.92, -3.75, 31.43], [-6.24, -4.17, 29.65], [-7.44, -5.42, 29.65], [-7.93, -3.75, 28.06], [-6.25, -4.17, 26.43], [-7.45, -5.42, 26.43], [-7.93, -3.75, 24.8], [-6.24, -4.17, 23.18], [-7.45, -5.42, 23.15], [-7.91, -3.76, 21.47], [-6.18, -4.16, 19.94], [-7.35, -5.48, 19.86]], "largest_force_eV_per_A": 0.026}, "run_times": ["structure search with the learned potential PET-MAD and D3 (248 atoms): 516 s on 16 vCPUs (AMD EPYC).", "r²SCAN+rVV10 relaxation of a slab in our DFT code, 5 runs (104 to 248 atoms): 50 to 515 s each on 16 vCPUs (AMD EPYC).", "r²SCAN+rVV10 single point of a slab in our DFT code, 5 runs (104 to 248 atoms): 26 to 443 s each on 16 vCPUs (AMD EPYC, Intel Xeon)."]}